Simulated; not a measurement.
{"series": "adsorption of a growth species, as the crystal changes (reaction: GaCH₃(g) → GaCH₃*; face: (001)-2×1; cover: none)", "what_changes": "the crystal", "about": "These values are gathered from the members' own records, and the series may have further members that aren't given here. A pair of members is compared in the methods that have both. The methods disagree on it if two put it in opposite orders, each by more than any stated margin, and it's otherwise too close to tell if one is within that margin. Signs are counted likewise. A percentage is null where the mean size is within the margin. Agreement between methods doesn't show that they're right.", "quantities": [{"quantity": "the adsorption energy, in eV", "methods_and_checks": ["Plane-wave PAW DFT on slabs in the DFT code, with no zero-point terms. A learned potential proposed the structures, r²SCAN+rVV10 converged them, and any other method is a single point on those. This sort of step hasn't been checked against measurements. Where 17 of our saddles' energies from the gas were set against experiments, mostly for small molecules on silicon and metals, r²SCAN+rVV10 was off by 0.38 eV on average (70% of their mean size), and too low in 16. On the same structures the error was 0.30 eV (55%) in rev-vdW-DF2, 0.28 eV (51%) in RPBE. RPBE has no dispersion term, so can put a state that dispersion binds, as it does a large adsorbed molecule, far too high. The methods' agreement is therefore also counted without it."], "members": [{"member": "Ge", "r²SCAN+rVV10": -2.26, "HSE06-D3(BJ)": -2.16, "rev-vdW-DF2": -1.79, "RPBE": -1.26}, {"member": "Si", "r²SCAN+rVV10": -2.56, "HSE06-D3(BJ)": -2.47, "rev-vdW-DF2": -2.14, "RPBE": -1.63}], "agreement": {"margin": 0.03, "all methods but RPBE": {"on_each_member's_sign": {"agree": 2, "disagree": 0}, "on_each_pair's_order": {"agree": 1, "disagree": 0}}, "all methods": {"on_each_member's_sign": {"agree": 2, "disagree": 0}, "on_each_pair's_order": {"agree": 1, "disagree": 0}}, "HSE06-D3(BJ) against r²SCAN+rVV10": {"on_each_member's_sign": {"agree": 2, "disagree": 0}, "on_each_pair's_order": {"agree": 1, "disagree": 0}, "mean_difference": 0.095, "mean_absolute_difference_as_percent_of_the_mean_size": 3.9, "mean_absolute_difference_in_changes_between_members_as_percent_of_their_mean_size": 3.3}, "rev-vdW-DF2 against r²SCAN+rVV10": {"on_each_member's_sign": {"agree": 2, "disagree": 0}, "on_each_pair's_order": {"agree": 1, "disagree": 0}, "mean_difference": 0.445, "mean_absolute_difference_as_percent_of_the_mean_size": 18.5, "mean_absolute_difference_in_changes_between_members_as_percent_of_their_mean_size": 16.7}, "RPBE against r²SCAN+rVV10": {"on_each_member's_sign": {"agree": 2, "disagree": 0}, "on_each_pair's_order": {"agree": 1, "disagree": 0}, "mean_difference": 0.965, "mean_absolute_difference_as_percent_of_the_mean_size": 40.0, "mean_absolute_difference_in_changes_between_members_as_percent_of_their_mean_size": 23.3}}}]}